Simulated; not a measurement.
{"formula": "LiNdTi2O6", "space_group": "Pmc2_1", "property": "surface energy and band edges", "of": {"face": "(0 0 1)", "terminations": ["half a plane of O, with 2 O at 0.44 Å and Li at 0.80 Å beneath it as cut", "half a plane of O, with O at 1.15 Å beneath it as cut"]}, "method": {"name": "r²SCAN on a slab", "program": "our DFT code"}, "notes": ["The cut leaves half of one plane on each side, and a face that ends in a whole plane can have very different values.", "The slab's two sides differ, so its energy and stress are their means, and any pair of numbers is in the order of the terminations.", "The slab is bare and stoichiometric. A learned potential (PET-OMat) chose its cut.", "The remaining notes are on the crystal's structure and ground state.", "Nd is calculated as trivalent, with its 4f electrons held in the core, so their moment and levels are left out. Its PAW file is pslibrary's, regenerated with an added f projector that was set by agreement with VASP.", "The gap in r²SCAN is usually too narrow, but the 4f levels that are left out, above all Pr's and Tb's, can really lie inside a wide gap, and make the real one narrower still."], "caution": "Some of these results are doubtful; see the notes after them.", "values": {"mean_surface_energy_J_per_m2": null, "ionisation_energy_eV": null, "electron_affinity_eV": null}, "structure": {"cell": {"a": 7.62, "b": 5.329, "c": 5.54}, "sites": [["Li", "2a", 0, 0.2106, 0], ["Nd", "2b", 0.5, 0.2354, 0.0782], ["Ti", "4c", 0.2332, 0.2619, 0.6006], ["O", "2a", 0, 0.1521, 0.6319], ["O", "2b", 0.5, 0.3257, 0.647], ["O", "4c", 0.2135, 0.4439, 0.9342], ["O", "4c", 0.2976, 0.0398, 0.3548]], "relaxed_in": "r²SCAN", "starting_structure": "a calculated one from the Materials Project", "slab": {"atoms": 60, "thickness_A": 16.6, "surface_cell": {"a": 5.33, "b": 7.62, "gamma": 90.0}}}, "ground_state": {"method": "r²SCAN", "program": "our DFT code", "energy_above_hull_meV_per_atom": 13, "magnetic_order_without_4f_moments": "none"}, "notes_on_the_results": {"notes": ["As cut, the slab has an electric field inside, from a polar cut or from charge that passes between its sides, and it wasn't relaxed. Another termination of this face needn't have one. Such a field tilts a slab's levels, and makes its energy depend on its thickness. So its figures are unreliable, and none is given as a value.", "The cut breaks 9.8 Ti–O (1.87 to 2.19 Å), 7.4 Nd–O (2.41 to 2.46 Å) and 2.5 Li–O (2.06 Å) bonds per nm², besides 2.5 Li–O (2.75 Å) contacts, for the two new faces together."], "on_the_method": {"known_error": "None applies, since it gives no value."}}, "run_times": {"this_property": ["The learned potential PET-OMat, first guess at the structure, which DFT may not use (20 atoms): 9 s on 4 vCPUs (AMD EPYC).", "The learned potential PET-OMat, screening and relaxations of candidate slabs, 4 runs (at most 128 atoms): from 2.0 min (1 face) to 12 min (12 faces) on 16 vCPUs (AMD EPYC), summing to 20 min.", "Our DFT code, r²SCAN single point, 7 runs: from 17 s (40 atoms, 16 k-points, cell with vacuum) to 2.7 min (60 atoms, 88 k-points, cell with vacuum) on 16 vCPUs (AMD EPYC), summing to 5.5 min.", "Our DFT code, r²SCAN single point, 7 runs: from 15 s (20 atoms, 60 k-points) to 38 s (40 atoms, 9 k-points, cell with vacuum) on 4 vCPUs (AMD EPYC), summing to 3.1 min.", "Our DFT code, r²SCAN relaxation in a fixed cell, 4 runs (cell with vacuum): from 22 s (60 atoms, 9 k-points, 7 steps) to 44 s (60 atoms, 12 k-points, 9 steps) on 16 vCPUs (AMD EPYC), summing to 2.0 min.", "Our DFT code, r²SCAN single point with band energies, 2 runs (60 atoms, cell with vacuum): 46 s (12 k-points, bands at 22 k-points) and 56 s (16 k-points, bands at 28 k-points) on 16 vCPUs (AMD EPYC).", "Our DFT code, r²SCAN single point with band energies, 2 runs (20 atoms, bands at 1 k-point): 12 s (24 k-points) and 13 s (32 k-points) on 4 vCPUs (AMD EPYC).", "Our DFT code, HSE06 single point with band energies (20 atoms, 24 k-points, bands at 5 k-points): 89 s on 16 vCPUs (AMD EPYC).", "Our DFT code, HSE06 single point, 2 runs (40 atoms, cell with vacuum): 5.5 min (6 k-points) and 6.7 min (9 k-points) on 16 vCPUs (AMD EPYC).", "Together these used 12 vCPU-hours.", "These runs were for 4 cuts of its faces together."]}}